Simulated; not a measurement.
{"formula": "Tl2HgBr4", "space_group": "C2/m", "property": "effective masses", "method": {"name": "r²SCAN+rVV10 without spin–orbit coupling or phonons, as the bare bands' conductivity masses, averaged over each edge's carriers at 300 K", "program": "The DFT code and BoltzTraP2 26.3.1", "known_error": "In our tests against HSE06 with spin–orbit coupling, r²SCAN's mean masses were 8% off for the electrons of 12 semiconductors and 13% off for the holes of nine, which were mostly too light."}, "notes": ["A carrier's mass is the harmonic mean over directions.", "The distance to the next band is the least at one k-point, among the states within 0.1 eV of the edge.", "Spin–orbit coupling on its heavy atoms can change the masses markedly.", "Coordinates of k are in the reciprocal axes of the conventional cell.", "The remaining notes are on the crystal's structure and ground state.", "Without spin–orbit coupling, the gap in r²SCAN+rVV10 of a halide of Tl or Pb is typically about 10% too narrow."], "caution": "The crystal's structure or ground state is in some doubt; see the notes after the results.", "values": {"electron_mass_mₑ": 0.69, "electron_masses_by_direction_mₑ": {"at 19° from the normal to the ab plane": 0.41, "along b": 0.67, "at 19° from a": 2.5}, "electron_density_of_states_mass_mₑ": 1.0, "effective_density_of_conduction_states_at_300_K_per_cm3": 2.6e+19, "conduction_bottom_at": "zone-boundary point k = (1, 0, 0)", "distance_to_the_next_conduction_band_eV": 1.77, "hole_mass_mₑ": 1.1, "hole_masses_by_direction_mₑ": {"along b": 0.72, "at 15° from the normal to the ab plane": 1.1, "at 15° from a": 3.5}, "hole_density_of_states_mass_mₑ": 2.2, "effective_density_of_valence_states_at_300_K_per_cm3": 8.4e+19, "valence_top_at": "zone-boundary point k = (1, 0, 0)", "distance_to_the_next_valence_band_eV": 0.15}, "structure": {"cell": {"a": 13.297, "b": 4.502, "c": 8.589, "beta": 118.85}, "sites": [["Tl", "4i", 0.3487, 0, 0.3104], ["Hg", "2a", 0, 0, 0], ["Br", "4i", 0.0532, 0, 0.333], ["Br", "4i", 0.3345, 0, 0.9245]], "relaxed_in": "r²SCAN+rVV10", "starting_structure": "a calculated one from the Alexandria database"}, "ground_state": {"method": "r²SCAN+rVV10", "program": "dft", "energy_above_hull_meV_per_atom": 27, "magnetic_order": "none"}, "notes_on_the_results": {"notes": ["The remaining notes are on the crystal's structure and ground state.", "The crystal's strongest bonds, judged by their lengths, formed layers before its relaxation, and now form a three-dimensional network."]}, "run_times": {"this_property": ["r²SCAN+rVV10 single point with band energies, 3 runs (7 atoms, 45 k-points): from 5 s (bands at 8 k-points) to 9 s (bands at 69 k-points) on 4 vCPUs (AMD EPYC), summing to 19 s.", "r²SCAN+rVV10 single point with band energies, 4 runs (7 atoms, 45 k-points): from 5 s to 18 s (both of those: bands at 320 k-points) on 16 vCPUs, summing to 46 s.", "BoltzTraP2, band interpolation and Boltzmann transport (7 atoms, 4 bands, 599 irreducible k-points): 26 s on 4 vCPUs (AMD EPYC).", "Together these used 15 vCPU-minutes."]}}